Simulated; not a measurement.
{"formula": "PtRhTe3", "space_group": "R-3m", "property": "relaxed structure and formation energy", "method": {"name": "r²SCAN+rVV10", "program": "dft", "known_error": "On layered crystals in our tests, it missed measured formation enthalpies by 0.08 eV per atom and volumes by 1.9% on average. Its competing phases and elements may have used any of our builds. Put on one zero, their energies agreed within 0.13 meV per atom in nine of ten, but about one magnetic run in fifty ended in another state."}, "notes": ["A learned potential took the relaxation's first steps, and DFT finished it. No distortion of lower symmetry was looked for, except any that an order of spins or orbitals brings, so the crystal may be unstable against one.", "The values with spin–orbit coupling rest on a further run, with no atom moved. All the others leave it out.", "The hull is built from a list of measured and predicted phases of these elements, in the same method. Most of those were relaxed by a learned potential and then loosely by DFT, which in a few left the potential's cell as it was.", "In our tests the cohesive energies of 22 transition metals missed by 0.4 eV per atom on average, and a compound carries its elements' errors in proportion.", "The states at the Fermi level are averaged over about 0.1 eV.", "A label such as Te1 counts that element's sites, in the structure's order.", "The formation energy is relative to fcc Pt, fcc Rh and trigonal Te.", "Our list of phases has no other structure of this formula, so none was compared."], "structure": {"cell": {"a": 3.945, "c": 52.447}, "sites": [["Pt", "6c", 0, 0, 0.1526], ["Rh", "6c", 0, 0, 0.0511], ["Te", "6c", 0, 0, 0.2566], ["Te", "6c", 0, 0, 0.3583], ["Te", "6c", 0, 0, 0.462]], "relaxed_in": "r²SCAN+rVV10", "before_relaxation": {"source": "a calculated one, made by putting other elements into a structure from the Materials Project or the Crystallography Open Database and relaxing it with the learned potential PET-OMat", "space_group": "R-3m", "cell": {"a": 3.989, "c": 52.718}, "sites": [["Pt", "6c", 0, 0, 0.1526], ["Rh", "6c", 0, 0, 0.051], ["Te", "6c", 0, 0, 0.2568], ["Te", "6c", 0, 0, 0.3586], ["Te", "6c", 0, 0, 0.462]]}}, "values": {"formation_energy_eV_per_atom": -0.409, "energy_above_hull_meV_per_atom": 30, "cohesive_energy_eV_per_atom": 4.3, "band_gap_eV": 0.0, "states_at_fermi_level_per_eV_per_atom": 0.51, "unenhanced_sommerfeld_coefficient_mJ_per_K2_per_mol_of_atoms": 1.21, "density_g_per_cm3": 9.6, "volume_Å3_per_atom": 23.56, "magnetic_order": "none", "formation_energy_with_spin_orbit_eV_per_atom": -0.399, "band_gap_with_spin_orbit_eV": 0.0, "states_at_fermi_level_with_spin_orbit_per_eV_per_atom": 0.47, "dimensions_of_bonding": 2, "is_polar": false, "nearest_neighbours_Å": {"Pt–Te": 2.6, "Rh–Te": 2.64}, "neighbours": {"Pt": "3 Te at 2.60 Å and 3 Pt at 2.71 Å", "Rh": "6 Te (3 at 2.64 and 3 at 2.66 Å) [RhTe₆ octahedron, angles 84 to 97°]", "Te1": "3 Rh at 2.64 Å", "Te2": "3 Rh at 2.66 Å", "Te3": "3 Pt at 2.60 Å"}, "shortest_distances_of_other_pairs_Å": {"Rh–Rh": 3.94}, "lowest_mixture_of_other_formulas": [{"formula": "Pt3Te4", "space_group": "R-3m", "share_of_atoms": 0.35, "formation_energy_eV_per_atom": -0.408, "structure_is_from": "the Materials Project"}, {"formula": "PtRh2Te4", "space_group": "Fd-3m", "share_of_atoms": 0.35, "formation_energy_eV_per_atom": -0.434, "structure_is_from": "our own calculations"}, {"formula": "RhTe2", "space_group": "C2/m", "share_of_atoms": 0.3, "formation_energy_eV_per_atom": -0.479, "structure_is_by_analogy": true}], "energy_above_that_mixture_meV_per_atom": 30}, "notes_on_the_results": {"notes": ["Through its 3 Te, Pt shares corners with 6 Pt (Pt–Te–Pt 99°). Through its 6 Te, Rh shares edges with 6 Rh.", "The strongest bonds, judged by their lengths, form layers, and the shortest contact between those is Te–Te at 3.47 Å.", "The RhTe₂ in the mixture lies 24 meV per atom below a measured form, which is in space group Pa-3 (COD 4124648).", "No lower state came from starting with parallel or opposed spins."]}, "run_times": {"relaxation_and_ground_state": ["r²SCAN+rVV10 single point, 10 runs: from 6 s (10 atoms, 169 k-points, light settings) to 69 s (20 atoms, 100 k-points, spin-polarised, light settings) on 4 vCPUs, summing to 4.3 min.", "r²SCAN+rVV10 single point, 2 runs (20 atoms, spin-polarised, light settings): 3 s (100 k-points) and 3 s (98 k-points) on one H100 GPU.", "r²SCAN+rVV10 relaxation, 2 runs (10 atoms): 34 s (400 k-points, 5 steps) and 60 s (196 k-points, 7 steps) on 4 vCPUs (Intel Xeon).", "r²SCAN+rVV10 single point with band energies (10 atoms, 200 k-points, bands at 148 k-points): 49 s on 4 vCPUs (Intel Xeon 6975P-C).", "r²SCAN+rVV10 single point with density of states (10 atoms, 100 k-points, 800-point k-mesh for the density of states): 38 s on 4 vCPUs (Intel Xeon Platinum 8375C).", "r²SCAN+rVV10+SOC single point with density of states (10 atoms, 100 k-points, 800-point k-mesh for the density of states): 47 s on 4 vCPUs (AMD EPYC 9R45).", "Together these used 33 vCPU-minutes and 7 s of an H100."]}}